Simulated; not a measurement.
{"formula": "BaBiGaO4", "space_group": "P2_1/m", "property": "electric field gradients and quadrupole couplings", "method": {"name": "r²SCAN", "program": "dft", "known_error": "In our tests on 74 crystals, 83 quadrupole couplings of various elements lay typically 10% from the measured ones, and within 25% four times in five, though small ones can be far off."}, "notes": ["The gradients are for atoms at rest. Vzz is the tensor's principal value of largest size. A coupling is the size of eQVzz/h, for the isotope's tabulated quadrupole moment Q (Stone, IAEA, INDC(NDS)-0833, 2021, and for Bi arXiv:2503.19488). A site's number counts its element's sites in the structure's order. The gradients are calculated with harder PAW data than usual, which can change the gradients at elements other than Bi by about a tenth.", "Spin–orbit coupling is left out, which can move the gradients at and beside Bi. In our tests it moved some heavy elements' by next to nothing, and Bi's in Bi₂Se₃ by over half.", "The remaining notes are on the crystal's structure and ground state.", "With spin–orbit coupling a gap in r²SCAN is usually too narrow, so it needn't be nearer the real one than the gap without."], "caution": "Some of these results are doubtful; see the notes after them.", "values": {"sites": {"Ba": {"Vzz_1e21_V_per_m2": -10.4, "asymmetry": 0.24, "isotope": "137Ba", "quadrupole_coupling_size_MHz": 59.6, "highest_NQR_line_MHz": 30.1}, "Bi": {"Vzz_1e21_V_per_m2": -59.0, "asymmetry": 0.05, "Vzz_axis": "at 37° to its shortest bond (to O)", "isotope": "209Bi", "quadrupole_coupling_size_MHz": 602, "highest_NQR_line_MHz": 100}, "Ga": {"Vzz_1e21_V_per_m2": -5.42, "asymmetry": 0.14, "isotope": "69Ga", "quadrupole_coupling_size_MHz": 22.4, "highest_NQR_line_MHz": 11.2}, "O1": {"Vzz_1e21_V_per_m2": 4.4, "asymmetry": 0.16, "isotope": "17O", "quadrupole_coupling_size_MHz": 2.72, "highest_NQR_line_MHz": 0.813}, "O2": {"Vzz_1e21_V_per_m2": -7.46, "asymmetry": 0.84, "isotope": "17O", "quadrupole_coupling_size_MHz": 4.61, "highest_NQR_line_MHz": 1.25}, "O3": {"Vzz_1e21_V_per_m2": 6.17, "asymmetry": 1.0, "isotope": "17O", "quadrupole_coupling_size_MHz": 3.82, "highest_NQR_line_MHz": 1.01}}}, "structure": {"cell": {"a": 6.38, "b": 5.848, "c": 7.489, "beta": 115.08}, "sites": [["Ba", "2e", 0.2052, 0.25, 0.4677], ["Bi", "2e", 0.3069, 0.25, 0.0352], ["Ga", "2e", 0.78, 0.25, 0.7963], ["O", "2e", 0.9565, 0.25, 0.6596], ["O", "2e", 0.9906, 0.25, 0.061], ["O", "4f", 0.4229, 0.5044, 0.2578]], "relaxed_in": "r²SCAN", "starting_structure": "a calculated one from the Alexandria database"}, "ground_state": {"method": "r²SCAN", "program": "dft", "energy_above_hull_meV_per_atom": 70, "magnetic_order": "none"}, "notes_on_the_results": {"notes": ["By Löwdin's projections, Bi's p orbital along the axis of Vzz holds 0.73 electrons, and the two across it 0.52 each on average. These counts move charge from anions to cations, so they compare only between sites with like neighbours, and to about 0.03 electron. In our tests such counts followed large changes of a gradient, but not always those of about 10%.", "Where the asymmetry is near 1, Vzz's sign and axis say little.", "The remaining notes are on the crystal's structure and ground state.", "Without spin–orbit coupling, a wide gap in r²SCAN of an oxide of Bi is typically within about 10% of the measured edge of absorption."]}, "run_times": {"this_property": ["r²SCAN single point with electric field gradients (14 atoms, 160 k-points, 800 eV cutoff): 67 s on 4 vCPUs (AMD EPYC).", "r²SCAN single point (14 atoms, 160 k-points): 37 s on 4 vCPUs (AMD EPYC).", "Together these used 6.9 vCPU-minutes."]}}